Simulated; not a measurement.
{"formula": "LiTlTcCl6", "space_group": "P-31c", "property": "relaxed structure and formation energy", "method": {"name": "r²SCAN+rVV10", "program": "our DFT code"}, "notes": ["A learned potential took the relaxation's first steps, and DFT finished it. No distortion of lower symmetry was looked for, except any that an order of spins or orbitals brings, so the crystal may be unstable against one.", "The values with spin–orbit coupling rest on a further run, with no atom moved and the spins started along c. All the others leave it out. In our tests on six compounds, our DFT code and VASP differed by 0.01 eV per atom on average in the coupling's effect on the formation energy.", "The hull is built from a list of measured and predicted phases of these elements, in the same method. Most of those were relaxed by a learned potential and then loosely by DFT, which in a few left the potential's cell as it was.", "In our tests the cohesive energies of 22 transition metals missed by 0.4 eV per atom on average, and a compound carries its elements' errors in proportion.", "Without spin–orbit coupling, which lowers free atoms of Tl, Pb, Bi and Po, the cohesive energy is too high.", "The density takes Tc's mass number as 98.", "The formation energy is relative to bcc Li, hcp Tl, hcp Tc and Cl₂ molecules.", "Our list of phases has no other structure of this formula, so none was compared.", "Technetium has no stable isotope, so this crystal is radioactive.", "Its gap is called direct or indirect in the zone of the magnetic cell, which is twice as large as the crystal's primitive cell and folds its bands.", "Without a U, the gap in r²SCAN+rVV10 of a compound with moments on an open d shell can be several times too narrow.", "r²SCAN+rVV10 can choose the wrong magnetic order, or give one to a crystal that really has none."], "structure": {"cell": {"a": 6.356, "c": 13.76}, "sites": [["Li", "2c", "1/3", "2/3", 0.25], ["Tl", "2b", 0, 0, 0], ["Tc", "2d", "2/3", "1/3", 0.25], ["Cl", "12i", 0.0194, 0.3761, 0.6505]], "relaxed_in": "r²SCAN+rVV10", "before_relaxation": {"source": "a calculated one from the Alexandria database", "space_group": "P-31c", "cell": {"a": 6.528, "c": 13.977}, "sites": [["Li", "2c", "1/3", "2/3", 0.25], ["Tl", "2b", 0, 0, 0], ["Tc", "2d", "2/3", "1/3", 0.25], ["Cl", "12i", 0.024, 0.3825, 0.6516]]}}, "values": {"formation_energy_eV_per_atom": -1.342, "energy_above_hull_meV_per_atom": 57, "cohesive_energy_eV_per_atom": 3.4, "band_gap_eV": 1.84, "gap_is_direct": true, "least_direct_gap_eV": 1.84, "density_g_per_cm3": 3.6, "volume_Å3_per_atom": 26.74, "magnetic_order": "antiferromagnetic", "kind_of_order_is_decided_in_this_method": true, "net_moment_μB_per_formula_unit": 0.0, "formation_energy_with_spin_orbit_eV_per_atom": -1.321, "band_gap_with_spin_orbit_eV": 1.8, "dimensions_of_bonding": 3, "is_polar": false, "nearest_neighbours_Å": {"Tc–Cl": 2.36, "Li–Cl": 2.52, "Tl–Cl": 3.12}, "neighbours": {"Li": "6 Cl at 2.52 Å [LiCl₆ octahedron, angles 79 to 95°]", "Tl": "6 Cl at 3.12 Å [TlCl₆ octahedron, angles 81 to 99°]", "Tc": "6 Cl at 2.36 Å [TcCl₆ octahedron, angles 86 to 95°]", "Cl": "1 Tc at 2.36 Å, 1 Li at 2.52 Å and 1 Tl at 3.12 Å"}, "shortest_distances_of_other_pairs_Å": {"Li–Tc": 3.67}, "lowest_mixture_of_other_formulas": [{"formula": "Li2TcCl6", "space_group": "R-3", "share_of_atoms": 0.5, "formation_energy_eV_per_atom": -1.562, "structure_is_from": "our own calculations"}, {"formula": "Tl2TcCl6", "space_group": "Fm-3m", "share_of_atoms": 0.5, "formation_energy_eV_per_atom": -1.236, "structure_is_from": "Alexandria"}], "energy_above_that_mixture_meV_per_atom": 57}, "notes_on_the_results": {"notes": ["Through its 6 Cl, Li shares edges with 3 Tc, and corners with 6 Tl. Through its 6 Cl, Tl shares corners with 6 Li and 6 Tc. Through its 6 Cl, Tc shares edges with 3 Li, and corners with 6 Tl."], "on_the_method": {"known_error": "On compounds with a large volume per atom in our tests, it missed measured formation enthalpies by 0.06 eV per atom and volumes by 1.7% on average. Its competing phases and elements may have used any of our builds. Put on one zero, their energies agreed within 0.13 meV per atom in nine of ten, but about one magnetic run in fifty ended in another state."}}, "run_times": {"relaxation_and_ground_state": ["The learned potential PET-MAD, first guess at the structure, which DFT may not use (18 atoms): 14 s on 4 vCPUs (AMD EPYC).", "Our DFT code, r²SCAN+rVV10 single point, 5 runs (18 atoms): from 8 s (18 k-points, light settings) to 19 s (32 k-points, spin-polarised) on 4 vCPUs, summing to 58 s.", "Our DFT code, r²SCAN+rVV10 single point, 4 runs (36 atoms, spin-polarised, light settings): from 9 s (16 k-points) to 20 s (9 k-points) on 16 vCPUs, summing to 64 s.", "Our DFT code, r²SCAN+rVV10 relaxation, 3 runs (spin-polarised): from 8 s (18 atoms, 108 k-points, 2 steps) to 72 s (36 atoms, 54 k-points, 3 steps) on 16 vCPUs, summing to 90 s.", "Our DFT code, r²SCAN+rVV10 single point with band energies, 3 runs (36 atoms, spin-polarised): from 36 s (12 k-points, bands at 11 k-points) to 62 s (54 k-points, bands at 47 k-points) on 16 vCPUs, summing to 2.4 min.", "Our DFT code, r²SCAN+rVV10+SOC single point with band energies (36 atoms, 12 k-points, bands at 11 k-points): 43 s on 16 vCPUs (AMD EPYC).", "Together these used 96 vCPU-minutes."]}}